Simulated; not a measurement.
{"formula": "Rb2Ni(H2P2O7)2·2H2O", "space_group": "P-1", "property": "magnetic ground state among collinear orders", "method": {"name": "r²SCAN+U (U = 2.4 eV on Ni)", "program": "dft", "known_error": "On oxides and halides with a U in our tests, it told rightly whether a magnet has a net moment or is an antiferromagnet in 158 of 184, missed measured ordered moments by 0.3 μB on average, and gave an order to 10 of 11 that really have none. Its competing phases and elements may have used one too. Put on one zero, their energies agreed within 0.13 meV per atom in nine of ten, but about one magnetic run in fifty ended in another state."}, "notes": ["The moments are spins alone, and a site's is that within a sphere whose radius is about 0.4 of its atom's shortest bond.", "In our tests on oxides of divalent Mn or Ni, the gap in r²SCAN with a U was mostly too narrow, by up to 1.8 eV."], "caution": "Some of these results are doubtful; see the notes after them.", "structure": {"cell": {"a": 6.935, "b": 7.334, "c": 7.705, "alpha": 81.6, "beta": 70.6, "gamma": 85.56}, "sites": [["Rb", "2i", 0.4041, 0.7805, 0.2071], ["Ni", "1a", 0, 0, 0], ["H", "2i", 0.1159, 0.3198, 0.7957], ["H", "2i", 0.1184, 0.1838, 0.6535], ["H", "2i", 0.2363, 0.466, 0.0452], ["H", "2i", 0.4202, 0.233, 0.4196], ["P", "2i", 0.1517, 0.2326, 0.2604], ["P", "2i", 0.2635, 0.6974, 0.7443], ["O", "2i", 0.0513, 0.2115, 0.7808], ["O", "2i", 0.0899, 0.7332, 0.6444], ["O", "2i", 0.1878, 0.1151, 0.1075], ["O", "2i", 0.2301, 0.155, 0.4166], ["O", "2i", 0.2447, 0.4267, 0.1758], ["O", "2i", 0.2379, 0.504, 0.8464], ["O", "2i", 0.2548, 0.8481, 0.8595], ["O", "2i", 0.4566, 0.7088, 0.5675]], "relaxed_in": "r²SCAN+U (U = 2.4 eV on Ni)", "starting_structure": "a calculated one from the Materials Project"}, "values": {"magnetic_order": "ferromagnetic", "kind_of_order_is_decided_in_this_method": false, "net_moment_μB_per_formula_unit": 2.0, "magnetisation_T": 0.064, "site_moments_μB": {"Ni": 1.75}, "list_of_orders": [{"order": "spins opposed in all of the Ni–Ni pairs at 6.94 Å, all at 7.33 Å and all at 7.71 Å", "energy_meV_per_magnetic_atom": -0.1}, {"order": "spins opposed in none of the Ni–Ni pairs at 6.94 Å, all at 7.33 Å and all at 7.71 Å", "energy_meV_per_magnetic_atom": -0.1}, {"order": "spins opposed in all of the Ni–Ni pairs at 6.94 Å, none at 7.33 Å and all at 7.71 Å", "energy_meV_per_magnetic_atom": -0.1}, {"order": "spins opposed in none of the Ni–Ni pairs at 6.94 Å, none at 7.33 Å and all at 7.71 Å", "energy_meV_per_magnetic_atom": -0.1}, {"order": "parallel spins", "energy_meV_per_magnetic_atom": 0}]}, "ground_state": {"method": "r²SCAN+U", "program": "dft", "energy_above_hull_meV_per_atom": 0}, "notes_on_the_results": {"notes": ["By their coarse meshes of k-points, the list's energies can be several meV off.", "The lowest orders that were compared lie within 1 meV per magnetic atom of each other, so in this method the crystal would order only below about 10 K, if at all, unless other pairs of spins couple more strongly.", "The magnetic order is undecided, since the lowest states are too close to rank with confidence. One of them has opposed spins and no net moment, and the values are for another.", "No state is clearly lower than this one, of those found from nine collinear starts. The list's distances and energies, per Ni, are from rougher runs with fewer k-points, on the structure relaxed from parallel spins. With the full k-points, and relaxed only where that promised a gain, the best other state lies 0.1 meV per Ni lower. That is so slight that parallel spins are shown by convention. The gap depends on the order: in r²SCAN+U and on the same k-points, another state, with opposed spins and no net moment, has a gap that is 0.05 eV wider. The list leaves out further states, from 0.0 up."]}}